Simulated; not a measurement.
{"formula": "Ca3MgZn", "space_group": "Cmcm", "property": "optical response and colour of a metal", "method": {"name": "r²SCAN", "program": "dft", "known_error": "In our tests on 21 metals, its reflectance near 633 nm missed the measured one by 4 percentage points in the median, but by 19 to 28 in copper, TiN and AuAl₂, and in an earlier test by 38 in VN."}, "notes": ["The spectrum is that of independent particles, without local fields or spin–orbit coupling. The free electrons' damping isn't calculated, but taken as 0.1 eV. The transitions between bands are smeared by 0.1 eV, and their lifetimes, which would smooth peaks and dips, are left out.", "A reflectance is a flat surface's at normal incidence, and the colour is that of its mirror reflection in daylight. They and ε are means over polarisations. The film is free-standing and has that mean ε, and the sunlight is AM1.5G. The sphere is far smaller than the wavelength, and a value for a range is a mean over photon energy. The dip is the lowest clear local minimum from 390 to 750 nm, and its place is only rough.", "The lowest plasmon is taken as the first energy at which ε₁ rises through zero with an ε₂ under 2, or under 5 if that zero is sharp. The strongest peak of energy loss can lie far higher. Over 8 eV ε₁ often grazes zero, so the plasmon can be many eV wide, and another zero could have counted. Its energy hasn't been tested against measurement."], "values": {"unscreened_plasma_energy_of_free_electrons_eV": 4.47, "least_unscreened_plasma_energy_over_polarisations_eV": 4.09, "polarisation_of_plasmon_and_onset": "along c", "lowest_plasmon_eV": 10.2, "interband_onset_eV": null, "reflectance_percent": {"450 nm": 47, "550 nm": 56, "633 nm": 76, "650 nm": 76}, "permittivity_at_633_nm": {"ε1": -9.1, "ε2": 4.9}, "dip_in_reflectance": {"wavelength_nm": 490, "reflectance_percent": 42}, "interband_ε2": {"0.5 eV": 47, "0.75 eV": 29, "1 eV": 19, "1.25 eV": 14, "1.5 eV": 9.6, "2 eV": 4.2, "3 eV": 6.1, "5 eV": 2.0}, "plasmonic_quality_−ε1/ε2_at_633_nm": 1.8, "colour_CIELAB": {"L*": 81, "a*": 14, "b*": 13, "C*": 19}, "sunlight_absorbed_by_an_opaque_piece_percent": 30, "daylight_through_a_10_nm_film_percent": 60, "width_of_hyperbolic_range_eV": 0.0, "absorption_of_a_small_sphere_in_water_um2_per_um3": {"400 to 700 nm": 41, "700 to 1350 nm": 5.0}, "mean_interband_ε2_from_800_to_2500_nm": 22}, "structure": {"cell": {"a": 5.397, "b": 21.077, "c": 5.392}, "sites": [["Ca", "4c", 0, 0.0691, 0.25], ["Ca", "4c", 0, 0.2497, 0.25], ["Ca", "4c", 0, 0.4295, 0.25], ["Mg", "4c", 0, 0.8408, 0.25], ["Zn", "4c", 0, 0.66, 0.25]], "relaxed_in": "r²SCAN", "starting_structure": "a calculated one from the Alexandria database"}, "ground_state": {"method": "r²SCAN", "program": "dft", "energy_above_hull_meV_per_atom": 51, "magnetic_order": "none"}, "notes_on_the_results": {"notes": ["The free electrons' plasma energy is 4.47 eV (4.6 along a, 4.1 along b and 4.7 along c). The plasmon is given for light polarised along c, where the crystal conducts best. With the transitions between bands, the lowest plasmon lies at 10.20 eV, where that polarisation's ε₁ rises through zero and ε₂, with the free electrons' part, is 0.21.", "Up to 8 eV, the mean ε₂ of the transitions between bands has local peaks of 7.1 at 2.8 eV and 2.8 at 5.6 eV. For light polarised along c, the ε₂ of the transitions between bands is already over 1 at 0.3 eV, the lowest energy that is looked at, so no onset is given. A clear window, in which it stays under 1 just above the plasmon, is looked for only where the plasmon lies under 5 eV.", "Between 0.5 and 5 eV, a small sphere of it in water absorbs with its most prominent peak at 4.26 eV, where its cross-section for each volume is 147 μm² per μm³ and ε is −2.8 + 2.3i for the polarisation that absorbs most. The sphere's plasmon needs ε₁ near −3.5 and a small ε₂."]}, "run_times": {"this_property": ["r²SCAN single point with independent-particle optics (10 atoms, 196 k-points, 167 bands, k·p interpolation between the k-points): 2.4 min on 4 vCPUs (AMD EPYC)."]}}